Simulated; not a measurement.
{"formula": "LuOCl", "space_group": "R-3m", "property": "electric field gradients and quadrupole couplings", "method": {"name": "r²SCAN+rVV10", "program": "dft", "known_error": "In our tests on 74 crystals, 83 quadrupole couplings of various elements lay typically 10% from the measured ones, and within 25% four times in five, though small ones can be far off."}, "notes": ["The gradients are for atoms at rest. Vzz is the tensor's principal value of largest size. A coupling is the size of eQVzz/h, for the isotope's tabulated quadrupole moment Q (Stone, IAEA, INDC(NDS)-0833, 2021).", "Spin–orbit coupling is left out, which can move the gradients at and beside Lu. In our tests it moved some heavy elements' by next to nothing, and Bi's in Bi₂Se₃ by over half.", "The remaining notes are on the crystal's structure and ground state.", "The gap in r²SCAN+rVV10 is typically 20 to 30% too narrow, by our tests."], "structure": {"cell": {"a": 3.685, "c": 27.664}, "sites": [["Lu", "6c", 0, 0, 0.1161], ["O", "6c", 0, 0, 0.1968], ["Cl", "6c", 0, 0, 0.3875]], "relaxed_in": "r²SCAN+rVV10", "starting_structure": "a calculated one, made by putting other elements into a structure from the Materials Project or the Crystallography Open Database and relaxing it with the learned potential PET-OMat"}, "values": {"sites": {"Lu": {"Vzz_1e21_V_per_m2": 4.61, "asymmetry": 0.0, "isotope": "175Lu", "quadrupole_coupling_size_MHz": 389, "highest_NQR_line_MHz": 83.4}, "O": {"Vzz_1e21_V_per_m2": -1.63, "asymmetry": 0.0, "isotope": "17O", "quadrupole_coupling_size_MHz": 1.01, "highest_NQR_line_MHz": 0.302}, "Cl": {"Vzz_1e21_V_per_m2": 0.65, "asymmetry": 0.0, "Vzz_axis": "along c", "isotope": "35Cl", "quadrupole_coupling_size_MHz": 1.28, "highest_NQR_line_MHz": 0.638}}}, "ground_state": {"method": "r²SCAN+rVV10", "program": "dft", "energy_above_hull_meV_per_atom": 0, "magnetic_order": "none"}, "notes_on_the_results": {"notes": ["By Löwdin's projections, Cl's p orbital along the axis of Vzz holds 1.80 electrons, and the two across it 1.80 each on average. These counts move charge from anions to cations, so they compare only between sites with like neighbours, and to about 0.03 electron. In our tests an imbalance of under 0.2 electron followed the gradient poorly."]}, "run_times": {"this_property": ["r²SCAN+rVV10 single point with electric field gradients (6 atoms, 432 k-points): 5 s on 4 vCPUs (AMD EPYC).", "r²SCAN+rVV10 single point (6 atoms, 432 k-points): 6 s on 4 vCPUs (AMD EPYC).", "Together these used 44 vCPU-seconds."]}}